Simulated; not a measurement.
{"formula": "Zr5CS5", "space_group": "C2/m", "property": "Bader charges", "method": {"name": "r²SCAN, with Bader's analysis of the density", "program": "our DFT code", "known_error": "In our tests on over 100 crystals, our DFT code's and VASP's mean charges of an element differed by 0.01 e in the median, and by about 0.3 e at most, in perchlorates, where our DFT code's match a calculation with all the electrons."}, "notes": ["Sites are numbered by element in the order of the structure's list, and are given only where an element's atoms differ by 0.05 e or more.", "A Bader charge is not an oxidation state: in a salt it's usually smaller, and in an alloy it also counts how the atoms share the space.", "Our own script averages the atoms' charges, and gives any maximum of the density on a bond between two like atoms of a non-metal or metalloid to those atoms.", "Electrons between the atoms, as in an electride, count as an atom's unless the density has a maximum there."], "values": {"mean_charges_e": {"Zr": 1.81, "C": -2.25, "S": -1.36}, "charges_of_unlike_sites_e": {"Zr1": 1.77, "Zr2": 1.78, "Zr3": 1.85, "S1": -1.26, "S2": -1.41, "S3": -1.35}, "mean_basin_volumes_Å3": {"Zr": 13.4, "C": 15.7, "S": 23.9}}, "structure": {"cell": {"a": 11.489, "b": 5.108, "c": 7.27, "beta": 108.61}, "sites": [["Zr", "2a", 0, 0, 0], ["Zr", "4i", 0.3509, 0, 0.1434], ["Zr", "4i", 0.3571, 0, 0.7073], ["C", "2b", 0, 0.5, 0], ["S", "2d", 0, 0.5, 0.5], ["S", "4i", 0.1631, 0, 0.8196], ["S", "4i", 0.1749, 0, 0.3343]], "relaxed_in": "r²SCAN", "starting_structure": "a calculated one from the Alexandria database"}, "ground_state": {"method": "r²SCAN", "program": "our DFT code", "energy_above_hull_meV_per_atom": 62, "magnetic_order": "none"}, "run_times": {"this_property": ["Our DFT code, r²SCAN single point with Bader charges (11 atoms, 480 k-points): 13 s on 16 vCPUs (AMD EPYC)."]}}